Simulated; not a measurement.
{"material": "amorphous Ti₆₆La₃₄ oxide", "family": "amorphous high-κ oxides", "design": {"base": "Ti", "second": "La", "second_percent": 34, "third": null, "third_percent": 0, "fourth": null, "fourth_percent": 0, "nitrogen": 0}, "nominal_atomic_percent": {"La": 12.01, "O": 64.66, "Ti": 23.32}, "method": "One cell of this glass, which learned potentials quenched from the melt and DFT then relaxed. One cell's values scatter about the glass's. Springs kept the hot anions from pairing. So fast a quench leaves more disorder than a real glass has, and the composition may really crystallise or unmix. VASP then calculated the cells in r²SCAN+rVV10 at one k-point, without spin. A learned potential proposes how the ions follow a strain or a field, and directions in which it slides are pinned. That can leave one cell's modulus a fifth too high. The moduli are Voigt's averages, an upper bound. Neighbours are counted within 1.32 times the cation's usual distance to its three nearest anions, and their means are over the cations. The mean bond length averages each kind of bond's median. The formation energy is from the elements' crystals and molecules, with no correction. The electrons' responses are plain r²SCAN's. The spectrum is of independent electrons on a finer mesh, with the empty bands raised by HSE06's shift. Tauc's line is fitted where α is 30,000 to 200,000 per cm, and no gap is given where it ends well below the cells' lowest transitions. The index is at 633 nm, from ε∞ in a finite field, with that spectrum's dispersion.", "check_against_measurements": {"summary": "Against measurements on dense films and bulk glasses of oxides and oxynitrides, this method's mean error, and its root-mean-square error in a change, were: density 1% low and 5% (45 cases); Young's modulus 18% low and 21% (29 cases); index 1% high and 3% (34 cases); dielectric constant κ 3% low and 37% (76 cases); Tauc gap 13% low and 23% (31 cases, and 1 with no value). Over amorphous materials of all sorts, they were 1% high and 2% for 50 bond lengths, and 1% high and 13% for 53 coordination numbers. No formation energy or thermal conductivity was compared.", "properties": {"density": {"bar": "met", "least_change_taken_as_resolved": "12%"}, "Young's modulus": {"bar": "missed, with an error in a change of 21% (23% among films), against a bar of 11% and 64% for predicting no change", "least_change_taken_as_resolved": "26%"}, "refractive index": {"bar": "missed, with an error in a change of 4.1% among films, against a bar of 3.5% and 19% for predicting no change", "least_change_taken_as_resolved": "7%"}, "dielectric constant κ": {"bar": "missed, with an error in a change of 37% (45% among films), against a bar of 15% and 90% for predicting no change", "least_change_taken_as_resolved": "57%"}, "Tauc gap": {"bar": "missed, with an error in a change of 23%, against a bar of 9% and 39% for predicting no change", "least_change_taken_as_resolved": "26%"}, "mean bond length": {"bar": "missed, with an error in a change of 2.7% among films, against a bar of 2% and 22% for predicting no change", "least_change_taken_as_resolved": "4%"}, "mean coordination number": {"bar": "missed, with an error in a change of 13% (15% among films), against a bar of 10% and 69% for predicting no change", "least_change_taken_as_resolved": "17%"}}}, "known_limit": "In the comparison with measurements, five of nine films with much La or Zr had a calculated κ of 1.6 to 1.8 times the measured one, though two of LaLuO₃ had a third too little. So a rise in κ that comes from adding either may not be real.", "atoms_in_the_cell": {"La": 12, "O": 64, "Ti": 23}, "density_g_per_cm3": 4.906, "youngs_modulus_gpa": 106.742, "mean_coordination": 6.286, "mean_bond_length_angstrom": 2.181, "formation_energy_ev_per_atom": -3.515, "static_dielectric_constant": 25.013, "refractive_index": 2.239, "tauc_gap_ev": 4.32, "bulk_modulus_gpa": 95.956, "shear_modulus_gpa": 40.599, "electronic_dielectric_constant": 4.775, "hse06_gap_between_levels_at_gamma_ev": 4.314, "failures": [], "structure_from_the_learned_potential": {"cubic_cell_side_angstrom": 10.858, "positions_angstrom": {"La": [[4.683, 10.124, 7.317], [9.605, 8.79, 5.489], [6.253, 5.929, 0.387], [1.258, 6.102, 9.023], [7.084, 9.088, 2.062], [4.646, 6.47, 7.467], [5.472, 1.611, 0.486], [8.262, 9.368, 9.273], [9.794, 0.919, 1.075], [4.197, 4.522, 3.279], [1.517, 1.873, 8.955], [10.679, 5.084, 3.562]], "O": [[1.279, 1.847, 0.795], [1.559, 4.007, 2.23], [2.21, 8.37, 9.445], [1.889, 10.43, 7.712], [8.594, 1.886, 3.175], [3.607, 5.638, 9.45], [7.88, 10.456, 0.482], [7.025, 10.517, 7.507], [3.915, 3.923, 6.836], [6.696, 2.169, 9.059], [5.593, 0.546, 5.141], [10.614, 8.193, 10.559], [4.181, 10.644, 10.174], [10.798, 5.513, 0.16], [5.082, 8.214, 0.756], [9.026, 3.165, 7.86], [7.857, 2.455, 0.584], [2.887, 7.037, 3.689], [7.491, 7.359, 8.112], [0.409, 10.78, 9.981], [6.001, 0.458, 2.648], [6.254, 4.035, 1.915], [6.023, 2.998, 4.31], [1.676, 1.797, 6.439], [7.983, 7.652, 0.21], [3.388, 2.652, 4.602], [8.396, 5.547, 1.675], [1.195, 8.943, 5.336], [8.24, 4.404, 3.963], [1.053, 4.077, 7.496], [0.586, 1.684, 3.413], [7.541, 7.829, 4.381], [8.361, 5.15, 6.357], [10.583, 0.193, 5.484], [3.745, 5.765, 1.221], [5.404, 3.921, 10.353], [4.855, 8.956, 3.356], [5.075, 8.212, 5.961], [8.177, 4.849, 9.923], [10.468, 7.302, 2.189], [9.95, 5.757, 8.131], [3.727, 2.953, 1.465], [10.228, 8.954, 7.853], [9.902, 3.532, 1.84], [1.951, 4.932, 4.893], [6.448, 2.995, 6.695], [8.858, 0.898, 8.836], [8.185, 10.257, 3.908], [10.414, 3.388, 5.304], [6.215, 4.95, 8.205], [3.715, 2.623, 9.464], [0.022, 9.988, 2.064], [3.23, 10.633, 5.201], [2.352, 6.858, 6.915], [10.253, 2.754, 10.21], [3.234, 0.519, 2.506], [4.614, 1.554, 7.404], [10.803, 6.714, 5.22], [8.299, 1.454, 5.669], [2.546, 8.493, 1.213], [4.868, 8.37, 8.912], [1.764, 4.007, 10.165], [5.73, 5.628, 5.229], [5.54, 6.647, 2.776]], "Ti": [[1.57, 10.82, 5.939], [7.974, 5.701, 8.165], [10.07, 4.285, 6.994], [4.893, 2.257, 5.711], [4.391, 10.69, 3.688], [3.865, 8.92, 10.337], [7.726, 1.334, 7.54], [9.471, 6.667, 0.726], [1.735, 7.178, 5.279], [10.045, 1.728, 4.596], [3.56, 4.252, 10.663], [0.651, 8.601, 1.292], [5.253, 3.234, 8.428], [8.471, 3.022, 9.793], [7.017, 4.304, 5.346], [7.971, 3.702, 2.258], [0.773, 9.424, 8.931], [5.855, 7.437, 4.502], [0.454, 3.79, 0.686], [2.271, 3.584, 6.042], [3.835, 7.457, 2.14], [2.144, 2.057, 2.313], [7.274, 0.885, 4.127]]}}, "structure_relaxed_by_dft": {"cubic_cell_side_angstrom": 10.867, "positions_angstrom": {"La": [[4.69, 10.134, 7.298], [9.626, 8.786, 5.475], [6.264, 5.937, 0.402], [1.255, 6.104, 9.031], [7.067, 9.109, 2.042], [4.658, 6.48, 7.475], [5.476, 1.636, 0.487], [8.3, 9.382, 9.303], [9.816, 0.93, 1.089], [4.198, 4.533, 3.278], [1.524, 1.877, 8.969], [10.689, 5.071, 3.567]], "O": [[1.282, 1.853, 0.794], [1.56, 4.023, 2.219], [2.177, 8.377, 9.494], [1.913, 10.435, 7.718], [8.61, 1.879, 3.185], [3.625, 5.666, 9.473], [7.897, 10.476, 0.481], [7.027, 10.526, 7.54], [3.916, 3.928, 6.857], [6.701, 2.184, 9.069], [5.598, 0.543, 5.142], [10.59, 8.196, 10.591], [4.182, 10.658, 10.193], [10.787, 5.504, 0.151], [5.076, 8.217, 0.738], [9.013, 3.189, 7.864], [7.866, 2.466, 0.594], [2.914, 7.029, 3.706], [7.478, 7.352, 8.172], [0.382, 10.796, 9.977], [6.0, 0.469, 2.655], [6.252, 4.035, 1.927], [6.024, 2.992, 4.318], [1.666, 1.795, 6.447], [7.978, 7.659, 0.23], [3.39, 2.655, 4.62], [8.41, 5.534, 1.675], [1.221, 8.947, 5.35], [8.254, 4.378, 3.969], [1.046, 4.077, 7.507], [0.592, 1.713, 3.416], [7.581, 7.813, 4.388], [8.352, 5.166, 6.365], [10.6, 0.185, 5.46], [3.753, 5.771, 1.231], [5.401, 3.929, 10.363], [4.843, 8.966, 3.345], [5.104, 8.214, 5.944], [8.183, 4.83, 9.924], [10.497, 7.288, 2.191], [9.955, 5.772, 8.133], [3.728, 2.961, 1.476], [10.243, 8.964, 7.855], [9.916, 3.525, 1.829], [1.938, 4.931, 4.902], [6.458, 2.988, 6.694], [8.861, 0.925, 8.846], [8.186, 10.253, 3.895], [10.399, 3.384, 5.323], [6.211, 4.94, 8.207], [3.721, 2.634, 9.482], [0.022, 9.987, 2.072], [3.235, 10.666, 5.2], [2.35, 6.862, 6.922], [10.277, 2.759, 10.208], [3.232, 0.526, 2.503], [4.633, 1.555, 7.415], [10.817, 6.726, 5.204], [8.305, 1.431, 5.677], [2.548, 8.496, 1.237], [4.821, 8.391, 8.891], [1.779, 4.026, 10.179], [5.737, 5.624, 5.221], [5.57, 6.673, 2.761]], "Ti": [[1.576, 10.835, 5.938], [7.972, 5.692, 8.184], [10.076, 4.299, 7.004], [4.903, 2.251, 5.706], [4.397, 10.706, 3.676], [3.862, 8.934, 10.338], [7.715, 1.338, 7.548], [9.484, 6.679, 0.729], [1.747, 7.18, 5.278], [10.044, 1.73, 4.597], [3.569, 4.283, 10.685], [0.653, 8.602, 1.292], [5.242, 3.233, 8.436], [8.484, 3.003, 9.8], [7.032, 4.301, 5.344], [7.982, 3.708, 2.247], [0.786, 9.452, 8.916], [5.89, 7.424, 4.5], [0.46, 3.79, 0.68], [2.279, 3.585, 6.051], [3.839, 7.476, 2.149], [2.148, 2.065, 2.316], [7.28, 0.874, 4.126]]}}, "run_times": ["melt and quench on the learned potential PET-MAD-S 1.6 (with VASP's single points, to correct its pressure), 6 runs (99 to 102 atoms): 6,463 to 9,199 s each on 4 vCPUs (AMD EPYC).", "r²SCAN+rVV10 relaxation in VASP, 6 runs (99 to 102 atoms): 442 to 1,489 s each on 16 vCPUs (AMD EPYC, Intel Xeon).", "r²SCAN response to a field in VASP, 4 runs (99 to 102 atoms): 1,563 to 3,295 s each on 16 vCPUs (AMD EPYC, Intel Xeon).", "r²SCAN response to a field in VASP (again, by damped steps, as the Born charges had missed their sum rule) (99 atoms): 4,267 s on 16 vCPUs (AMD EPYC).", "r²SCAN+rVV10 force constants in VASP, 4 runs (99 to 102 atoms): 864 to 1,330 s each on 16 vCPUs (AMD EPYC, Intel Xeon).", "r²SCAN+rVV10 elastic constants in VASP, 6 runs (99 to 102 atoms): 1,382 to 2,035 s each on 16 vCPUs (AMD EPYC, Intel Xeon).", "HSE06 levels in VASP, 4 runs (99 to 102 atoms): 308 to 578 s each on 16 vCPUs (AMD EPYC, Intel Xeon).", "r²SCAN optical spectrum in VASP, 4 runs (99 to 102 atoms): 1,094 to 2,022 s each on 16 vCPUs (AMD EPYC)."]}